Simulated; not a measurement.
{"formula": "CaFeF5", "space_group": "C2/c", "property": "effective masses", "method": {"name": "r²SCAN+U without spin–orbit coupling or phonons, as the bare bands' conductivity masses, averaged over each edge's carriers at 300 K", "program": "The DFT code and BoltzTraP2 26.3.1"}, "notes": ["A carrier's mass is the harmonic mean over directions.", "The distance to the next band is the least at one k-point, among the states within 0.1 eV of the edge.", "The moments are held in their order, which a real crystal may have lost at 300 K. Another order, even of nearly the same energy, can halve or double a heavy mass.", "Values are capped at 50 mₑ. A heavier mass is only rough, and the interpolation's noise can make it far too light.", "These masses can depend strongly on the U, and with the same U two codes differed by a quarter in one of our tests. Real carriers in such a crystal may hop as small polarons, which are left out.", "The remaining notes are on the crystal's structure and ground state.", "In our tests on five chlorides and bromides, the gap in r²SCAN with a U was up to 1.5 eV too narrow. We have tested no fluoride, whose gap may be several eV too narrow.", "r²SCAN+U can choose the wrong magnetic order, or give one to a crystal that really has none."], "caution": "Some of these results are doubtful; see the notes after them.", "values": {"electron_mass_mₑ": "over 50", "electron_masses_by_direction_mₑ": {"along b": "over 50", "along c": "over 50", "normal to the bc plane": "over 50"}, "electron_density_of_states_mass_mₑ": 42, "effective_density_of_conduction_states_at_300_K_per_cm3": 6.9e+21, "distance_to_the_next_conduction_band_of_its_spin_eV": 0.0, "hole_mass_mₑ": 3.3, "hole_masses_by_direction_mₑ": {"normal to the bc plane": 1.2, "along b": 41, "along c": "over 50"}, "hole_density_of_states_mass_mₑ": 13, "effective_density_of_valence_states_at_300_K_per_cm3": 1.2e+21, "distance_to_the_next_valence_band_of_its_spin_eV": 0.02}, "structure": {"cell": {"a": 9.028, "b": 6.488, "c": 7.647, "beta": 115.16}, "sites": [["Ca", "4e", 0, 0.4553, 0.25], ["Fe", "4a", 0, 0, 0], ["F", "4e", 0, 0.0783, 0.25], ["F", "8f", 0.0125, 0.2965, 0.9706], ["F", "8f", 0.2303, 0.022, 0.6191]], "relaxed_in": "r²SCAN+U (U = 2.5 eV on Fe)", "starting_structure": "a calculated one from the Open Quantum Materials Database"}, "ground_state": {"method": "r²SCAN+U", "program": "dft", "energy_above_hull_meV_per_atom": 17, "magnetic_order": "antiferromagnetic"}, "notes_on_the_results": {"notes": ["Electrons: 120 mₑ along b, 130 along c and over 4400 normal to the bc plane, with a harmonic mean of 180. Their density-of-states mass, with all bands and valleys, is 42.1 mₑ. At the edge's own wavevector, the next band of its spin lies 0.02 eV higher. Among the states within 0.1 eV of the edge, that vertical distance falls to zero.", "Holes: 1.16 mₑ normal to the bc plane, 40.9 along b and 59 along c, with a harmonic mean of 3.32. Their density-of-states mass, with all bands and valleys, is 12.9 mₑ. At the edge's own wavevector, the next band of its spin lies 0.23 eV lower. Among the states within 0.1 eV of the edge, that vertical distance falls to about 0.02 eV.", "The magnetic cell is twice as large as the crystal's primitive cell. That folds the bands, so the next band can be the same one, brought from another wavevector.", "A check of the slopes at some points suggests that the interpolation makes the electrons about 13% too heavy.", "The remaining notes are on the crystal's structure and ground state.", "The crystal's relaxation moved far from the starting structure."], "on_the_method": {"known_error": "We have no test on magnets or on bands as narrow as its electrons' and holes', whose masses depend strongly on the functional and the U, and whose real carriers often hop as small polarons."}}, "run_times": {"this_property": ["r²SCAN+U single point with band energies, 6 runs (28 atoms, 105 k-points, spin-polarised): from 24 s (bands at 2 k-points) to 1.9 min (bands at 320 k-points) on 16 vCPUs (AMD EPYC), summing to 7.2 min.", "BoltzTraP2, band interpolation and Boltzmann transport (28 atoms, 16 bands, 599 irreducible k-points): 8 s on 4 vCPUs (AMD EPYC).", "Together these used 1.9 vCPU-hours."]}}